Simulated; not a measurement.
{"formula": "La3Pt2AuIn3", "space_group": "P-62m", "property": "electric field gradients and quadrupole couplings", "method": {"name": "r²SCAN", "program": "dft", "known_error": "These runs use's own PAW data, which differ from the ground state's."}, "notes": ["The gradients are for atoms at rest. Vzz is the tensor's principal value of largest size. A coupling is the size of eQVzz/h, for the isotope's tabulated quadrupole moment Q (Stone, IAEA, INDC(NDS)-0833, 2021).", "Spin–orbit coupling is left out, which can move the gradients at and beside Pt, Au and In. In our tests it moved some heavy elements' by next to nothing, and Bi's in Bi₂Se₃ by over half.", "We haven't compared a gradient at Pt with measurement, so the known error doesn't cover it."], "caution": "Some of these results are doubtful; see the notes after them.", "values": {"sites": {"La": {"Vzz_1e21_V_per_m2": -6.96, "asymmetry": 0.16, "isotope": "139La", "quadrupole_coupling_size_MHz": 34.7, "highest_NQR_line_MHz": 7.41}, "Pt": {"Vzz_1e21_V_per_m2": 44.4, "asymmetry": 0.0}, "Au": {"Vzz_1e21_V_per_m2": 7.22, "asymmetry": 0.0, "Vzz_axis": "along c", "isotope": "197Au", "quadrupole_coupling_size_MHz": 95.5, "highest_NQR_line_MHz": 47.8}, "In": {"Vzz_1e21_V_per_m2": -6.79, "asymmetry": 0.19, "isotope": "115In", "quadrupole_coupling_size_MHz": 127, "highest_NQR_line_MHz": 21.1}}}, "structure": {"cell": {"a": 7.845, "c": 4.129}, "sites": [["La", "3f", 0.4169, 0, 0], ["Pt", "2d", "1/3", "2/3", 0.5], ["Au", "1a", 0, 0, 0], ["In", "3g", 0.7458, 0, 0.5]], "relaxed_in": "r²SCAN", "starting_structure": "a guess, made by putting other elements into another crystal's structure, and relaxing or resizing it with learned potentials"}, "ground_state": {"method": "r²SCAN", "program": "dft", "energy_above_hull_meV_per_atom": 0, "magnetic_order": "none"}, "notes_on_the_results": {"notes": ["At Au, a coarser mesh of k-points changes the gradient by 18%.", "By Löwdin's projections in the DFT code, Au's d orbitals hold 9.56 electrons, and dxy + dx²−y² − (dxz + dyz)/2 − dz² is +0.02, with z along the axis of Vzz. These counts move charge from anions to cations, so they compare only between sites with like neighbours, and to about 0.03 electron. A positive imbalance makes Vzz more positive, but uneven p orbitals, which aren't counted, often outweigh it.", "The gradient at Pt is what is left of large parts that cancel.", "The gradient at Au is less sure than the known error says. Those of linear gold(I) were 11 to 38% too small, and those of square-planar gold(III) up to 1.9 mm/s off, most of all where the measured one is near zero.", "At La, Pt and In, a coarser mesh of k-points may change the gradient by up to a quarter, or by 0.04 × 10²¹ V/m² where it is small."]}, "run_times": {"this_property": ["r²SCAN single point with electric field gradients (9 atoms, 2,420 k-points): 2.2 min on 4 vCPUs (Intel Xeon).", "r²SCAN single point with electric field gradients on a coarser k-mesh as a check (9 atoms, 1,024 k-points): 72 s on 4 vCPUs (Intel Xeon).", "r²SCAN single point (9 atoms, 588 k-points): 48 s on 4 vCPUs (AMD EPYC).", "Together these used 17 vCPU-minutes."]}}